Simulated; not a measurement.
{"formula": "Ag4BeCl6", "space_group": "Cc", "property": "orbital make-up of the electronic states", "method": {"name": "r²SCAN+rVV10, with Löwdin's projections of the states", "program": "our DFT code", "known_error": "In our tests on 61 crystals, our DFT code and VASP agreed within 0.05 eV on a centre and 1 point on a share nine times in ten, but another choice of orbitals often changes a share by 10 to 60% of itself, and typically moves a centre by 0.1 eV, or by 0.3 for an early metal's d and 0.7 for a metal's p."}, "notes": ["Our DFT code projects the states on free atoms' orbitals, made orthogonal by Löwdin's method, and our own script averages over energy, so counts and shares are approximate.", "A shell's centre is the mean energy of the middle 80% of its filled states, over all its element's atoms, and its marks are the means around their 10% and 90% points. Its count includes its share of the bonds, so a formally empty shell has one too.", "Energies are from the valence-band top, and states are counted down to −12 eV, or −17 for Cl 3p. A shell may have gaps between its marks, so its centre is a mean and needn't be a level. Weight in a distant band can pull a mark far out, and the centre too.", "The shares of the highest filled and the lowest empty state are means over any states that are degenerate with them. Those within 0.3 eV can differ, since a flatter band nearby can outweigh that state.", "The remaining notes are on the crystal's structure and ground state.", "r²SCAN+rVV10 puts Cu's and Ag's filled d levels too high, so such a compound's gap is typically 1 to 2 eV too narrow, and can close."], "caution": "Some of these results are doubtful; see the notes after them.", "structure": {"cell": {"a": 11.656, "b": 7.191, "c": 12.01, "beta": 108.79}, "sites": [["Ag", "4a", 0, 0.0147, 0], ["Ag", "4a", 0.1233, 0.2281, 0.373], ["Ag", "4a", 0.3219, 0.4101, 0.7545], ["Ag", "4a", 0.2833, 0.0402, 0.0389], ["Be", "4a", 0.0456, 0.2808, 0.7842], ["Cl", "4a", 0.0913, 0.5077, 0.7118], ["Cl", "4a", 0.1152, 0.0498, 0.7295], ["Cl", "4a", 0.1172, 0.2944, 0.9622], ["Cl", "4a", 0.3187, 0.3036, 0.5449], ["Cl", "4a", 0.364, 0.2343, 0.2392], ["Cl", "4a", 0.4233, 0.1962, 0.9233]], "relaxed_in": "r²SCAN+rVV10", "starting_structure": "a calculated one from the Alexandria database"}, "values": {"filled_shells": {"Ag 4d": {"electrons_per_atom": 9.9, "centre_eV": -2.11, "lower_mark_eV": -3.8, "upper_mark_eV": -0.7}, "Cl 3p": {"electrons_per_atom": 5.5, "centre_eV": -2.95, "lower_mark_eV": -4.7, "upper_mark_eV": -0.6}}, "shares_within_0.3_eV_of_the_valence_band_top_percent": {"Ag 4d": 50, "Cl 3p": 49, "the rest": 2}, "shares_within_0.3_eV_of_the_conduction_band_bottom_percent": {"Cl 3p": 15, "Ag 4d": 6, "the rest": 78}, "shares_of_the_highest_filled_state_percent": {"Ag 4d": 50, "Cl 3p": 48, "the rest": 2}, "shares_of_the_lowest_empty_state_percent": {"Cl 3p": 12, "Ag 4d": 7, "the rest": 81}}, "ground_state": {"method": "r²SCAN+rVV10", "program": "our DFT code", "energy_above_hull_meV_per_atom": 23, "magnetic_order": "none"}, "notes_on_the_results": {"notes": ["The rest of the states lies in shells that aren't named, such as most elements' outer s, or in no orbital, as between the atoms. At the conduction-band bottom it is so large that the named shells are a poor description. Most metals' empty p shells aren't projected on, so their neighbours' counts and shares take in part of that weight.", "The remaining notes are on the crystal's structure and ground state.", "The crystal's relaxation moved far from the starting structure."]}, "run_times": {"this_property": ["Our DFT code, r²SCAN+rVV10 single point with density of states (22 atoms, 48 k-points, 405-point k-mesh for the density of states): 2.9 min on 16 vCPUs (Intel Xeon)."]}}